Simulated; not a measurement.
{"formula": "Fe2Rh3Pd3", "space_group": "Pmmm", "property": "electric field gradients and quadrupole couplings", "method": {"name": "r²SCAN", "program": "our DFT code", "known_error": "In our tests on 74 crystals, none a known magnet or with a U, 83 quadrupole couplings lay typically 10% from the measured ones, but small ones can be far off, and in four salts with nearly degenerate d orbitals Fe's Mössbauer splittings were mostly 1.6 to 3 times too large."}, "notes": ["The gradients are for atoms at rest. Vzz is the tensor's principal value of largest size. A coupling is the size of eQVzz/h, for the isotope's tabulated quadrupole moment Q (Stone, IAEA, INDC(NDS)-0833, 2021). A site's number counts its element's sites in the structure's order.", "The gradients are those of the magnetic state, whose order, uneven filling of the orbitals or slight distortion can give a site a gradient or an asymmetry that the structure's symmetry forbids. Where it makes a site's atoms differ, the largest is given. An NQR line leaves out the hyperfine field of that order, which would split it.", "The remaining notes are on the crystal's structure and ground state.", "r²SCAN puts the magnetic metals Cr, Fe and Co too low in energy beside many of their compounds, so one that has been made can seem unstable, most of all where that element is among its competing phases.", "r²SCAN can give a metal moments that are too large, or that the real one lacks, and can choose the wrong order."], "caution": "Some of these results are doubtful; see the notes after them.", "structure": {"cell": {"a": 3.814, "b": 3.861, "c": 7.574}, "sites": [["Fe", "2q", 0, 0, 0.2465], ["Rh", "1b", 0.5, 0, 0], ["Rh", "1d", 0.5, 0, 0.5], ["Rh", "1e", 0, 0.5, 0], ["Pd", "1g", 0, 0.5, 0.5], ["Pd", "2t", 0.5, 0.5, 0.2497]], "relaxed_in": "r²SCAN", "starting_structure": "a calculated one from the Alexandria database"}, "values": {"sites": {"Fe": {"Vzz_1e21_V_per_m2": 1.18, "asymmetry": 0.94}, "Rh1": {"Vzz_1e21_V_per_m2": -1.23, "asymmetry": 0.98}, "Rh2": {"Vzz_1e21_V_per_m2": 0.42, "asymmetry": 0.61}, "Rh3": {"Vzz_1e21_V_per_m2": 1.86, "asymmetry": 0.99}, "Pd1": {"Vzz_1e21_V_per_m2": 1.31, "asymmetry": 0.39, "Vzz_axis": "along c", "isotope": "105Pd", "quadrupole_coupling_size_MHz": 20.9, "highest_NQR_line_MHz": 6.09}, "Pd2": {"Vzz_1e21_V_per_m2": -0.76, "asymmetry": 0.27, "Vzz_axis": "along c", "isotope": "105Pd", "quadrupole_coupling_size_MHz": 12.1, "highest_NQR_line_MHz": 3.57}}}, "ground_state": {"method": "r²SCAN", "program": "our DFT code", "energy_above_hull_meV_per_atom": 59, "magnetic_order": "ferromagnetic"}, "notes_on_the_results": {"notes": ["At Pd2, a coarser mesh of k-points changes the gradient by 5%.", "By Löwdin's projections, Pd1's d orbitals hold 9.27 electrons, and dxy + dx²−y² − (dxz + dyz)/2 − dz² is −0.04, with z along the axis of Vzz; Pd2's d orbitals hold 9.24 electrons, and dxy + dx²−y² − (dxz + dyz)/2 − dz² is +0.04, with z along the axis of Vzz. These counts move charge from anions to cations, so they compare only between sites with like neighbours, and to about 0.03 electron. A positive imbalance makes Vzz more positive, but uneven p orbitals, which aren't counted, often outweigh it.", "The gradient at Pd1 and Pd2 is what is left of large parts that cancel. In our repeats of gradients over 0.3 × 10²¹ V/m² that passed our other checks, our DFT code's and VASP's sizes differed by over a quarter at 3 of 36 sites of Pd and 12 of 55 of Pt.", "At Fe, Rh1, Rh2 and Rh3, a coarser mesh of k-points may change the gradient by up to a quarter, or by 0.04 × 10²¹ V/m² where it is small.", "Where the asymmetry is near 1, Vzz's sign and axis say little.", "The remaining notes are on the crystal's structure and ground state.", "The ground state leaves out spin–orbit coupling, which is strong on Rh, and can change or remove the moments, and with them the order and any gap."]}, "run_times": {"this_property": ["Our DFT code, r²SCAN single point with electric field gradients, 2 runs (8 atoms, spin-polarised): 72 s (1,584 k-points) and 1.7 min (3,564 k-points) on 16 vCPUs (AMD EPYC).", "Our DFT code, r²SCAN single point (8 atoms, 800 k-points, spin-polarised): 42 s on 16 vCPUs (AMD EPYC).", "Together these used 58 vCPU-minutes."]}}